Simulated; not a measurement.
{"title": "Li dissolved in Ta₂N", "series": ["Guests in Ta₂N, between the sites", "Guests in Ta₂N, on the Ta site", "Li in conducting nitrides, between the sites", "Li in conducting nitrides, on a metal's site"], "method": "Plane-wave PAW DFT in our DFT code, in a neutral periodic cell of the ideal crystal, of fixed size, at 0 K, with no zero-point energy or spin–orbit coupling. The learned potential PET-OMat-S 1.0 proposed starting structures, and gives none of the values. r²SCAN relaxed them with quicker settings: a 2×2×2 k-mesh, a smearing of 0.2 eV, coarser grids, larger cores for a host's late metals, and plane waves that fade out around 390 eV. r²SCAN's energies are single points at those structures, on a 6×6×6 mesh (interpolated from a coarser one) with that cutoff at 510 eV and a search for lower electronic and magnetic states, and are extrapolated from a smearing of 0.1 eV to none. PBEsol, RPBE and optB86b-vdW gave single points on the coarse mesh, with spin only where r²SCAN has moments and with those structures stretched to each one's own lattice, and take r²SCAN's correction for the mesh. Tantalum has 13 valence electrons.", "definitions": "A solution energy is that of putting one guest atom in the crystal, and is positive where that costs energy. The guest comes from body-centred cubic Li. A removed host atom goes to a reservoir at either of two limits. Each is where the host meets that pure element (body-centred cubic Ta; N₂ gas) or, if that comes first, where the other element's vacancies cost nothing. Each method has its own limits, which are named as in r²SCAN. These are outer bounds, which ignore antisites, the host's other compounds and any that the guest would form. A relaxation volume is by how much the defect would swell the crystal at a fixed shape (which the bulk modulus also assumes), from the cell's pressure. The strain energy is roughly what that swelling would take off the solution energy, and hasn't been taken off. A route's highest saddle includes the making of any vacancy, and so is its activation energy in equilibrium, along its easiest direction. Routes and sites that aren't listed aren't compared, and may be lower.", "known_errors": "These solution energies haven't been checked against measurements. Interstitials' barriers in compounds haven't been checked against measurements. In compounds, activation energies were on average 51% off the measured ones, and 9 of 10 were too high. That misses our mark for the values. In tests, a final mesh 1.6 times as dense moved 9 solution energies by 0.03 eV on average (0.9% of their size, and 0.06 eV at most). Cells of twice the size moved 15 solution energies by 0.05 eV on average (1.4% of their size, and 0.19 eV at most). VASP in our DFT code's place moved 9 solution energies by 0.01 eV on average (0.3% of their size, and 0.03 eV at most).", "host": {"name": "Ta₂N", "structure": "ε-Fe₂N type, a hexagonal metal with half its octahedral holes filled", "space_group": "P-31m (162)", "r²SCAN lattice constants, Å": [5.29, 5.29, 4.931], "r²SCAN bulk modulus, GPa": 298, "supercell": "108 sites, at least 11.67 Å from their images", "formation energy, eV per atom": {"r²SCAN": -1.03, "PBEsol": -1.06, "RPBE": -0.78, "optB86b-vdW": -1.03}, "r²SCAN mean Bader charges, e": {"Ta": 0.93, "N": -1.86}, "r²SCAN chemical potentials, in eV from the pure elements'": {"Ta-rich": {"Ta": 0.0, "N": -3.09}, "N-rich": {"Ta": -1.54, "N": 0.0}}}, "sites": {"on the Ta site": {"solution energy, eV": {"against pure Ta": {"r²SCAN": 0.91, "PBEsol": 1.04, "RPBE": 0.78, "optB86b-vdW": 0.96}, "Ta-rich": {"r²SCAN": 0.91, "PBEsol": 1.04, "RPBE": 0.78, "optB86b-vdW": 0.96}, "N-rich": {"r²SCAN": -0.63, "PBEsol": -0.55, "RPBE": -0.4, "optB86b-vdW": -0.58}}, "agreement": "r²SCAN, PBEsol, RPBE and optB86b-vdW put its value against pure Ta from 0.78 to 1.04 eV, a spread of 29% of r²SCAN's value.", "in r²SCAN": {"guest's nearest atoms' distances, Å": {"N": [2.15, 2.15, 2.19]}, "guest's Bader charge, e": 0.87, "guest's Bader volume, Å³": 3.0, "guest's moment, μB": 0.0, "relaxation volume, Å³": -2.6, "those distances in the perfect crystal, Å": {"N": [2.14, 2.16, 2.16]}, "guest's distance from the site, Å": 0.04, "largest move of a host atom, Å": 0.08, "strain energy of the fixed cell, eV": 0.0, "atoms around the guest (x y z from it, Å)": "N -0.85 1.55 -1.21; N -0.85 -1.56 -1.21; N 1.79 0.00 1.26; Ta -1.74 0.00 -2.39; Ta 0.87 1.51 2.42; Ta 0.87 -1.51 2.42; Ta -2.57 1.53 0.04; Ta -2.57 -1.53 0.04; Ta 0.85 1.54 -2.47; Ta 0.85 -1.54 -2.47; Ta 2.64 1.52 0.06; Ta 2.64 -1.52 0.06; Ta 0.02 3.06 0.02; Ta 0.02 -3.06 0.02; Ta -1.79 0.00 2.54"}}, "added, as an interstitial": {"solution energy, eV": {"r²SCAN": 4.17, "PBEsol": 4.08, "RPBE": 4.1, "optB86b-vdW": 3.99}, "agreement": "r²SCAN, PBEsol, RPBE and optB86b-vdW put it from 3.99 to 4.17 eV, a spread of 4% of r²SCAN's value.", "in r²SCAN": {"form": "The guest lies off the sites, 2.05 Å from the nearest.", "guest's nearest atoms' distances, Å": {"N": [2.18, 2.69], "Ta": [2.23, 2.23, 2.23, 2.38, 2.38, 2.38]}, "guest's Bader charge, e": 0.73, "guest's Bader volume, Å³": 2.2, "guest's moment, μB": 0.0, "relaxation volume, Å³": 6.5, "atoms around the guest (x y z from it, Å)": "N 0.00 0.00 2.18; Ta -1.92 0.00 1.13; Ta 0.96 -1.66 1.13; Ta 0.96 1.66 1.13; Ta -0.92 -1.59 -1.51; Ta 1.83 0.00 -1.51; Ta -0.92 1.59 -1.51; N 0.00 0.00 -2.69; N 0.01 -3.07 -0.21; N 2.66 -1.54 -0.21; N 2.65 1.54 -0.21; N -2.66 1.53 -0.21; N -2.66 -1.53 -0.21; N 0.01 3.07 -0.21", "strain energy of the fixed cell, eV": 0.03}}}, "compared": {"Ta-rich": {"lowest of these sites": {"r²SCAN": "Ta site", "PBEsol": "Ta site", "RPBE": "Ta site", "optB86b-vdW": "Ta site"}, "each route's highest saddle over the guest on its lowest site, eV": {"as an interstitial": {"r²SCAN": 4.91, "PBEsol": 4.64, "RPBE": 4.88, "optB86b-vdW": 4.62}, "by Ta vacancies": {"r²SCAN": 5.93, "PBEsol": 6.07, "RPBE": 5.43, "optB86b-vdW": 5.87}}, "lowest of these routes": {"r²SCAN": "as an interstitial", "PBEsol": "as an interstitial", "RPBE": "as an interstitial", "optB86b-vdW": "as an interstitial"}}, "N-rich": {"lowest of these sites": {"r²SCAN": "Ta site", "PBEsol": "Ta site", "RPBE": "Ta site", "optB86b-vdW": "Ta site"}, "each route's highest saddle over the guest on its lowest site, eV": {"as an interstitial": {"r²SCAN": 6.46, "PBEsol": 6.23, "RPBE": 6.05, "optB86b-vdW": 6.16}, "by Ta vacancies": {"r²SCAN": 4.39, "PBEsol": 4.48, "RPBE": 4.26, "optB86b-vdW": 4.32}}, "lowest of these routes": {"r²SCAN": "by Ta vacancies", "PBEsol": "by Ta vacancies", "RPBE": "by Ta vacancies", "optB86b-vdW": "by Ta vacancies"}}}, "run_times": ["r²SCAN relaxation of the perfect supercell, in our DFT code (108 atoms): 62 s on 16 vCPUs (AMD EPYC).", "r²SCAN single points at the full cutoff, on the fine mesh with a search for lower electronic states, and on the coarse mesh, in our DFT code, 6 runs (108 to 109 atoms): 356 to 905 s each on 32 vCPUs (AMD EPYC, AMD EPYC 9755, Intel Xeon).", "single points in PBEsol, RPBE, optB86b-vdW, in our DFT code, 3 runs (108 to 109 atoms): 112 to 2,103 s each on 8 vCPUs (AMD EPYC, Intel Xeon).", "relaxations of a reference crystal or molecule in each functional, in our DFT code, 8 runs (1 to 9 atoms): 4 to 60 s each on 8 vCPUs (AMD EPYC).", "a search for single sites' forms with the learned potential PET-OMat-S 1.0, which only proposes structures (108 atoms): 50 s on 4 vCPUs (AMD EPYC).", "r²SCAN relaxations of one site, in our DFT code (108 atoms): 120 s on 8 vCPUs (Intel Xeon).", "a search for forms and paths with the learned potential PET-OMat-S 1.0, which only proposes structures (109 atoms): 635 s on 8 vCPUs (AMD EPYC).", "a stretch of the search for the lowest path, which is many r²SCAN relaxations and elastic bands, in our DFT code, 2 runs (109 atoms): 1,318 to 3,254 s each on 16 vCPUs (AMD EPYC, Intel Xeon)."]}